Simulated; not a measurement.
{"formula": "MgCO3", "space_group": "R-3c", "property": "point defect", "of": {"defect": "Sc on Mg's site"}, "method": {"name": "HSE06 supercell at one k-point, with the atoms held where r²SCAN left them after a search in PBEsol, and corrected for its size", "program": "VASP 6.6.1, with our DFT code for the band gap and the permittivities, and pydefect 0.10.1 for the correction", "known_error": "Twenty donors' levels were 0.13 eV from measured ones on average, but the eight deeper than 0.1 eV were 0.3 off and the worst 1.2."}, "notes": ["Charges from +1 to −3 were calculated, in a supercell of 110 atoms whose images lie 10.3 Å apart. There, at one mean-value k-point, away from Γ, VASP relaxed 21 defect structures with PBEsol, and then, with r²SCAN, the best at each charge that the defect held. A relaxation stops, often at its first step in the second functional, once it is predicted to gain under 4 meV more in the first or 8 meV in the second, and that gain is counted. One that runs out of steps may have up to 50 meV left. The size correction (after Kumagai and Oba) uses a static permittivity of 5.5 to 7.1 by axis.", "VASP then ran HSE06 on five of the defect's structures and on the perfect cell, with the atoms held. Those are the states that were stable in r²SCAN or might become so, with any other spin that lay lowest in PBEsol but that neither of the two could hold, and the hybrid hasn't tested any other charge. The valence-band top is the perfect cell's highest level, moved by r²SCAN's step from its k-point to the true top, and the gap of 7.2 eV is HSE06's by our DFT code.", "Only the nearest neighbours are listed, so longer bonds may be left out.", "The remaining notes are on the crystal's structure and ground state.", "The gap in r²SCAN is typically 20 to 30% too narrow, by our tests."], "caution": "Some of these results are doubtful; see the notes after them.", "structure": {"cell": {"a": 4.636, "c": 14.949}, "sites": [["Mg", "6b", 0, 0, 0], ["C", "6a", 0, 0, 0.25], ["O", "18e", 0.277, 0, 0.25]], "relaxed_in": "r²SCAN", "starting_structure": "a measured one from the Crystallography Open Database"}, "values": {"host_band_gap_eV": 7.16, "stable_charges": [1, 0, -1, -2, -3], "transition_levels": [{"charges": "+1/0", "above_valence_band_eV": 5.72, "below_conduction_band_eV": 1.44}, {"charges": "0/-1", "above_valence_band_eV": 5.92, "below_conduction_band_eV": 1.24}, {"charges": "-1/-2", "above_valence_band_eV": 7.03, "below_conduction_band_eV": 0.13}, {"charges": "-2/-3", "above_valence_band_eV": 7.09, "below_conduction_band_eV": 0.07}]}, "ground_state": {"method": "r²SCAN", "program": "our DFT code", "energy_above_hull_meV_per_atom": 0, "magnetic_order": "none"}, "notes_on_the_results": {"notes": ["As the Fermi level rises through the gap, the defect's charge goes from +1 to 0, then −1, then −2, then −3. (+1/0) lies 5.72 eV above the valence-band top and 1.44 eV below the conduction-band bottom. (0/−1) lies 5.92 eV above the valence-band top and 1.24 eV below the conduction-band bottom. (−1/−2) lies 7.03 eV above the valence-band top and 0.13 eV below the conduction-band bottom. (−2/−3) lies 7.09 eV above the valence-band top and 0.07 eV below the conduction-band bottom.", "Counting from the valence-band top, the study from r²SCAN's energies, in the same gap, has (+1/0) at 5.65 eV; (0/−1) at 5.77 eV; (−1/−2) at 6.90 eV; (−2/−3) at 7.08 eV.", "At a charge of +1, it has 6 O at 2.13 Å, where Mg had 6 O at 2.10 Å. At a charge of 0, with one unpaired electron and 86% of the atoms' spin on one Sc, it has 6 O at 2.20 Å, where Mg had 6 O at 2.10 Å. At a charge of −1, it has 5 O at 2.02 to 2.34 Å and 1 C at 2.19 Å, where Mg had 6 O at 2.10 Å (of which 1 O is now 2.47 Å away), and lies 0.4 Å off the site. At a charge of −2, with one unpaired electron and 48% of the atoms' spin on one C, it has 5 O at 2.03 to 2.35 Å and 1 C at 2.19 Å, where Mg had 6 O at 2.10 Å (of which 1 O is now 2.57 Å away), and lies 0.5 Å off the site. At a charge of −3, it has 4 O at 2.05 to 2.39 Å and 2 C at 2.21 to 2.24 Å, where Mg had 6 O at 2.10 Å (of which 2 O are now 2.52 to 2.70 Å away), and lies 0.7 Å off the site.", "At a charge of −1, HSE06 leaves a force of 0.9 eV/Å, net of any in the perfect cell, on an atom, so that state might gain up to some tenths of an eV by relaxing.", "Where Sc has a partly filled d or f shell, its levels are less sure, since its structures and spins come from semilocal functionals, and a hybrid too can misplace such a shell. That near the conduction-band bottom, and at so high a charge, (−1/−2) and (−2/−3) may not lie in the gap at all, given the error of the correction for the cell's size.", "The charges 0 and −2 are stable by 0.10 eV at most, which is within this method's error, so they may not all be stable. In the study in r²SCAN, the last electron at a charge of −1, −2 and −3 is bound hardly more deeply, if at all, than one that traps itself in the perfect crystal, which gains 1.32 eV with its self-interaction avoided. So it may belong or pass to the host, and those charges may not be stable. HSE06 often makes so wide a gap too narrow, by a few tenths of an eV or, in the widest, by over 2 eV, so levels may lie further from one edge or both than is given, and one just inside the true gap may be missed.", "The remaining notes are on the crystal's structure and ground state.", "Learned potentials relaxed some other structures of this formula and put them higher, and DFT didn't calculate them, so one may still be lower."]}, "run_times": {"this_property": ["Our DFT code, r²SCAN single point (10 atoms, 100 k-points): 6 s on 4 vCPUs (AMD EPYC).", "Our DFT code, HSE06 single point with band energies (10 atoms, 4×4×4 k-mesh, bands at 4 k-points): 15 s on 16 vCPUs (AMD EPYC).", "Our DFT code, r²SCAN single point with band energies (10 atoms, 200 k-points, bands at 4 k-points): 4 s on 4 vCPUs (AMD EPYC).", "Our DFT code, r²SCAN DFPT Γ-point phonons, permittivity and Born charges with their ground state (10 atoms, 100 k-points, further k-points of its own for the field's response): 9 s on 16 vCPUs (AMD EPYC).", "pydefect, finite-size charge corrections, 26 runs: 2 to 3 s each on 4 vCPUs (AMD EPYC), summing to 75 s.", "Its runs, timed or not, include those on the perfect crystal, and the semilocal search for the defect's structures."]}}